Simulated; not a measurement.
{"formula": "InSiS3", "space_group": "P-31m", "property": "lattice thermal conductivity", "of": {"temperature_K": 300}, "method": {"name": "the phonons' Boltzmann equation with three-phonon, four-phonon and isotope scattering, and wave-like tunnelling between branches, on forces from r²SCAN+rVV10", "program": "The DFT code, phono3py 4.13 and FourPhonon 1.3, with our own scripts for the force constants", "known_error": "In our test of r²SCAN+rVV10 near 300 K on 14 crystals of layers or chains, and none of molecules, it was typically a factor of 1.4 from the measured value, and mostly too high."}, "notes": ["The crystal is taken as perfectly ordered, and any mixing of its elements on one kind of site, as in a solid solution, would usually lower the conductivity, and greatly if their masses differ widely.", "The conductivity is a mean over directions, for the perfect lattice as it is at 0 K, whether or not that survives to this temperature.", "The force constants were fitted to the forces in 96 randomly displaced supercells, with Born charges found by perturbation theory with r²SCAN.", "Across weak bonds the value is the least sure: in three layered crystals, other random supercells moved it by 11 to 24%, and the ratio of the best direction to the worst by up to 37%.", "The strongest bonds set the cubic forces' share, which says little of a loosely held atom.", "The carriers' medians are weighted by the heat that each mode carries, and that of the free path needn't be the product of the other two. These medians follow whichever modes still carry the heat, so more scattering can raise them.", "The carriers' speed along a direction is only its part that way, and the figures that name no direction are of the mean.", "Branches are counted from the lowest at each wavevector.", "The phonons' mesh has 1,089 wavevectors, and a listed mode's share of the heat is that of all its equivalent wavevectors together. The modes nearest Γ also stand for the longer waves that the mesh misses, so their shares, and those of the lowest frequencies, depend on the mesh.", "Tunnelling between branches is in the conductivity, and is left out of the shares of the heat and of the medians.", "The grains' walls are taken to scatter every phonon. The values by axis within one grain have the bulk crystal's tunnelling.", "Wavevectors q are in the reciprocal axes of the conventional cell.", "The remaining notes are on the crystal's structure and ground state.", "The gap in r²SCAN+rVV10 is typically 20 to 30% too narrow, by our tests."], "values": {"conductivity_W_per_m_K": 5.3, "conductivity_by_axis_W_per_m_K": {"a": 6.9, "b": 6.9, "c": 2.1}, "isotopically_pure_conductivity_W_per_m_K": 5.3, "conductivity_in_100_nm_grains_W_per_m_K": 2.8, "conductivity_by_axis_within_one_100_nm_grain_W_per_m_K": {"a": 3.7, "b": 3.7, "c": 0.95}, "frequency_below_which_heat_is_carried_in_100_nm_grains_cm-1": {"50%": 49, "90%": 130}, "percent_of_heat_by_the_lowest_three_branches_in_100_nm_grains": 67, "lattice_thermal_diffusivity_mm2_per_s": 3.2, "isochoric_heat_capacity_MJ_per_m3_K": 1.64, "heat_carriers": {"median_free_path_nm": 91, "median_speed_km_per_s": 3.1, "median_lifetime_ps": 27, "percent_of_heat_capacity_that_carries_half_the_heat": 0.69}, "heat_carriers_along_the_best_direction": {"median_speed_km_per_s": 2.9, "median_lifetime_ps": 23, "percent_of_heat_capacity_that_carries_half_the_heat": 0.39}, "heat_carriers_along_the_worst_direction": {"median_speed_km_per_s": 1.8, "median_lifetime_ps": 52, "percent_of_heat_capacity_that_carries_half_the_heat": 0.16}, "frequency_below_which_heat_is_carried_cm-1": {"50%": 37, "90%": 81}, "percent_of_heat_by_frequency_cm-1": {"0 to 20": 12, "20 to 40": 47, "40 to 60": 19, "60 to 80": 8, "80 to 100": 7, "100 to 120": 2, "120 to 140": 2, "over 140": 4}, "percent_of_heat_by_branch": {"1": 25, "2": 25, "3": 30, "4": 12, "5": 1, "6": 2, "7 to 30": 6}, "modes_that_carry_the_most_heat": [{"branch": 3, "at": "q = (1/11, 0, 1/9)", "equivalent_wavevectors": 12, "frequency_cm-1": 34, "speed_km_per_s": 5.5, "lifetime_ps": 45, "percent_of_heat": 8.9}, {"branch": 3, "at": "q = (1/11, 0, 0)", "equivalent_wavevectors": 6, "frequency_cm-1": 33, "speed_km_per_s": 5.8, "lifetime_ps": 50, "percent_of_heat": 5.9}, {"branch": 2, "at": "q = (1/11, 0, 1/9)", "equivalent_wavevectors": 12, "frequency_cm-1": 21, "speed_km_per_s": 3.2, "lifetime_ps": 66, "percent_of_heat": 4.4}, {"branch": 1, "at": "q = (1/11, 0, 1/9)", "equivalent_wavevectors": 12, "frequency_cm-1": 18, "speed_km_per_s": 2.4, "lifetime_ps": 100, "percent_of_heat": 4.1}, {"branch": 3, "at": "q = (1/11, 0, 2/9)", "equivalent_wavevectors": 12, "frequency_cm-1": 37, "speed_km_per_s": 4.4, "lifetime_ps": 34, "percent_of_heat": 3.7}, {"branch": 2, "at": "q = (1/11, 0, 0)", "equivalent_wavevectors": 6, "frequency_cm-1": 19, "speed_km_per_s": 3.4, "lifetime_ps": 88, "percent_of_heat": 3.5}, {"branch": 2, "at": "q = (1/11, 0, 4/9)", "equivalent_wavevectors": 12, "frequency_cm-1": 39, "speed_km_per_s": 4.5, "lifetime_ps": 27, "percent_of_heat": 2.9}, {"branch": 2, "at": "q = (1/11, 0, 1/3)", "equivalent_wavevectors": 12, "frequency_cm-1": 37, "speed_km_per_s": 4.1, "lifetime_ps": 31, "percent_of_heat": 2.5}], "heat_capacity_weighted_anharmonic_linewidth_percent_of_frequency": 1.9, "cubic_forces_at_classical_thermal_displacements_percent_of_harmonic": 16, "four_phonon_percent_of_heat_carrying_phonons_scattering": 6, "tunnelling_percent_of_conductivity": 3}, "structure": {"cell": {"a": 6.209, "c": 6.546}, "sites": [["In", "2c", "1/3", "2/3", 0], ["Si", "2e", 0, 0, 0.1721], ["S", "6k", 0.3324, 0, 0.2568]], "relaxed_in": "r²SCAN+rVV10", "starting_structure": "a calculated one from the Alexandria database"}, "ground_state": {"method": "r²SCAN+rVV10", "program": "dft", "energy_above_hull_meV_per_atom": 0, "magnetic_order": "none"}, "notes_on_the_results": {"notes": ["The conductivity would be 7% higher without four-phonon scattering, and 5% lower in the relaxation-time approximation.", "Our own correction for the longest sound waves, which phono3py's mesh samples poorly, gives 12% of the conductivity.", "Tunnelling isn't calculated again for the mean values without four-phonon scattering, with one isotope of each element and in grains, but is held at 0.14 W/(m K).", "By the fitted force constants, the lowest optical mode at Γ is 59 cm⁻¹, moving the atoms mostly along c, with 86% of its kinetic energy on In and 14% on S; and the lowest mode of the waves that double the cell, at A, is 22 cm⁻¹, moving the atoms mostly perpendicular to c, with 51% of its kinetic energy on In, 38% on S and 11% on Si. Under 40 cm⁻¹ the fit can be off by tens of cm⁻¹, and can hide a weak instability.", "A separate calculation of its harmonic spectrum, by frozen waves, found no imaginary mode at its own wavevectors."]}, "run_times": {"this_property": ["Drawing of randomly displaced supercells: 1 s on 4 vCPUs (Intel Xeon).", "r²SCAN+rVV10 single point, 92 runs: from 6 s (40 atoms, 6 k-points) to 19 s (50 atoms, 18 k-points) on 16 vCPUs, summing to 15 min.", "r²SCAN+rVV10 single point, 8 runs (30 atoms): from 10 s (2×2×2 k-mesh) to 18 s (9 k-points) on 4 vCPUs (AMD EPYC), summing to 1.9 min.", "r²SCAN DFPT permittivity and Born charges with their ground state (10 atoms, 81 k-points, further k-points of its own for the field's response): 2.6 min on 4 vCPUs (AMD EPYC 7R43).", "phono3py and FourPhonon, phonon Boltzmann transport with three-phonon scattering and randomly sampled four-phonon processes, after a fit of force constants to given forces (10 atoms, 1,089 three-phonon q-points): 4.6 min on 16 vCPUs (Intel Xeon).", "Together these used 5.7 vCPU-hours."]}}